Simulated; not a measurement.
{"series": "Wet etching by HF, with 3 further water molecules: M(OH)₂–OM(OH)₂", "what_changes": "the element M", "about": "These values are gathered from the members' own records, and the series may have further members that aren't given here. A pair of members is compared in the methods that have both. The methods disagree on it if two put it in opposite orders, each by more than any stated margin, and it's otherwise too close to tell if one is within that margin. Signs are counted likewise. A percentage is null where the mean size is within the margin. Agreement between methods doesn't show that they're right.", "quantities": [{"quantity": "the free-energy barrier at 25 °C, in kJ/mol, as the largest rise from the separate reactants, their complex or an intermediate", "methods_and_checks": ["Each cluster is a free molecule, whose name gives the bond that breaks after a dash, or as atoms 1 and 2 of its SMILES, and one step's rate isn't a film's etch rate. The functionals' values are def2-TZVPD single points by PySCF 2.15.1, in SMD water unless another continuum is named, on B3LYP-D4's structures, which a learned potential proposed, and with B3LYP-D4's vibrations. Any CCSD(T) is Psi4 1.11's DLPNO, with MP2's correction to the basis limit and ωB97M-V's solvation. The separate reactants are the cluster alone, and the etchant with its waters, each at 1 mol/L but for water, which is pure. Every method's barrier is along the path whose top is the lowest found by ωB97M-V, though it may start from a minimum beside that path, and every method's highest free energy is on that same path, which needn't be the lowest by the other methods. These calculations missed their check against measurements. ωB97M-V's barriers are 13 kJ/mol (17%) off on average for molecules in water, and order 49 of 53 clearly different pairs rightly, but its differences are about as far off as the measured ones are large. Against films' etch rates it's 27 kJ/mol (30%) off for Si, Ge and their compounds, and 44 (54%) too low for metals' oxides. It orders only 24 of 35 clear pairs of films rightly, and wrongly makes nitride faster than silica in dilute HF, and Ge slower than Si in H₂O₂."], "members": [{"member": "As(OH)₂–OAs(OH)₂", "note": "Direct.", "ωB97M-V": 75.4, "PBE0-D3(BJ)": 71.0, "r²SCAN-D4": 59.7, "LC-ωPBE-D3(BJ)": 74.2, "ωB97M-V in C-PCM": 75.6}, {"member": "Sb(OH)₂–OSb(OH)₂", "note": "Associative. Its record lists a doubt.", "PBE0-D3(BJ)": 35.6, "r²SCAN-D4": 29.3, "LC-ωPBE-D3(BJ)": 40.6, "ωB97M-V in C-PCM": 36.6}]}, {"quantity": "the path's highest free energy above the separate reactants at 25 °C, in kJ/mol", "methods_and_checks": ["Each cluster is a free molecule, whose name gives the bond that breaks after a dash, or as atoms 1 and 2 of its SMILES, and one step's rate isn't a film's etch rate. The functionals' values are def2-TZVPD single points by PySCF 2.15.1, in SMD water unless another continuum is named, on B3LYP-D4's structures, which a learned potential proposed, and with B3LYP-D4's vibrations. Any CCSD(T) is Psi4 1.11's DLPNO, with MP2's correction to the basis limit and ωB97M-V's solvation. The separate reactants are the cluster alone, and the etchant with its waters, each at 1 mol/L but for water, which is pure. Every method's barrier is along the path whose top is the lowest found by ωB97M-V, though it may start from a minimum beside that path, and every method's highest free energy is on that same path, which needn't be the lowest by the other methods. These calculations missed their check against measurements. ωB97M-V's barriers are 13 kJ/mol (17%) off on average for molecules in water, and order 49 of 53 clearly different pairs rightly, but its differences are about as far off as the measured ones are large. Against films' etch rates it's 27 kJ/mol (30%) off for Si, Ge and their compounds, and 44 (54%) too low for metals' oxides. It orders only 24 of 35 clear pairs of films rightly, and wrongly makes nitride faster than silica in dilute HF, and Ge slower than Si in H₂O₂."], "members": [{"member": "As(OH)₂–OAs(OH)₂", "ωB97M-V": 75.4, "PBE0-D3(BJ)": 71.0, "r²SCAN-D4": 59.7, "LC-ωPBE-D3(BJ)": 74.2, "ωB97M-V in C-PCM": 75.6}, {"member": "Sb(OH)₂–OSb(OH)₂", "ωB97M-V": 38.8, "PBE0-D3(BJ)": 28.5, "r²SCAN-D4": 18.8, "LC-ωPBE-D3(BJ)": 33.5, "ωB97M-V in C-PCM": 30.6}], "agreement": {"margin": 4.0, "all methods": {"on_each_member's_sign": {"agree": 2, "disagree": 0}, "on_each_pair's_order": {"agree": 1, "disagree": 0}}, "PBE0-D3(BJ) against ωB97M-V": {"on_each_member's_sign": {"agree": 2, "disagree": 0}, "on_each_pair's_order": {"agree": 1, "disagree": 0}, "mean_difference": -7.35, "mean_absolute_difference_as_percent_of_the_mean_size": 12.9, "mean_absolute_difference_in_changes_between_members_as_percent_of_their_mean_size": 16.1}, "r²SCAN-D4 against ωB97M-V": {"on_each_member's_sign": {"agree": 2, "disagree": 0}, "on_each_pair's_order": {"agree": 1, "disagree": 0}, "mean_difference": -17.9, "mean_absolute_difference_as_percent_of_the_mean_size": 31.3, "mean_absolute_difference_in_changes_between_members_as_percent_of_their_mean_size": 11.7}, "LC-ωPBE-D3(BJ) against ωB97M-V": {"on_each_member's_sign": {"agree": 2, "disagree": 0}, "on_each_pair's_order": {"agree": 1, "disagree": 0}, "mean_difference": -3.25, "mean_absolute_difference_as_percent_of_the_mean_size": 5.7, "mean_absolute_difference_in_changes_between_members_as_percent_of_their_mean_size": 11.2}, "ωB97M-V in C-PCM against ωB97M-V": {"on_each_member's_sign": {"agree": 2, "disagree": 0}, "on_each_pair's_order": {"agree": 1, "disagree": 0}, "mean_difference": -4.0, "mean_absolute_difference_as_percent_of_the_mean_size": 7.4, "mean_absolute_difference_in_changes_between_members_as_percent_of_their_mean_size": 23.0}}}, {"quantity": "the free energy of the whole reaction with the neutral reagent, between separate molecules with no explicit water at 25 °C, in kJ/mol", "methods_and_checks": ["Each cluster is a free molecule, whose name gives the bond that breaks after a dash, or as atoms 1 and 2 of its SMILES, and one step's rate isn't a film's etch rate. The functionals' values are def2-TZVPD single points by PySCF 2.15.1, in SMD water unless another continuum is named, on B3LYP-D4's structures, which a learned potential proposed, and with B3LYP-D4's vibrations. Any CCSD(T) is Psi4 1.11's DLPNO, with MP2's correction to the basis limit and ωB97M-V's solvation. The separate reactants are the cluster alone, and the etchant with its waters, each at 1 mol/L but for water, which is pure.", "Against eight measured equilibria, ωB97M-V's net reactions are 28 kJ/mol (109%) too favourable for the four in which HF replaces a borate's OH, and 6 (47%) off on average for the rest.", "Against the NBS tables (Wagman et al., J. Phys. Chem. Ref. Data 11, Suppl. 2, 1982), ωB97M-V in SMD hydrates a lone HF 14 kJ/mol (43%) too weakly, and a water 4 kJ/mol (16%) too strongly, which by itself makes the side with HF too high."], "members": [{"member": "As(OH)₂–OAs(OH)₂", "ωB97M-V": -40.6, "PBE0-D3(BJ)": -36.3, "r²SCAN-D4": -43.7, "LC-ωPBE-D3(BJ)": -38.8, "CCSD(T)": -33.0, "ωB97M-V in C-PCM": -33.1}, {"member": "Sb(OH)₂–OSb(OH)₂", "ωB97M-V": -41.8, "PBE0-D3(BJ)": -38.1, "r²SCAN-D4": -45.4, "LC-ωPBE-D3(BJ)": -39.9, "CCSD(T)": -36.3, "ωB97M-V in C-PCM": -29.0}], "agreement": {"margin": 4.0, "all methods": {"on_each_member's_sign": {"agree": 2, "disagree": 0}, "on_each_pair's_order": {"agree": 0, "disagree": 0, "too_close_to_tell": 1}}, "PBE0-D3(BJ) against ωB97M-V": {"on_each_member's_sign": {"agree": 2, "disagree": 0}, "on_each_pair's_order": {"agree": 0, "disagree": 0, "too_close_to_tell": 1}, "mean_difference": 4.0, "mean_absolute_difference_as_percent_of_the_mean_size": 9.7, "mean_absolute_difference_in_changes_between_members_as_percent_of_their_mean_size": null}, "r²SCAN-D4 against ωB97M-V": {"on_each_member's_sign": {"agree": 2, "disagree": 0}, "on_each_pair's_order": {"agree": 0, "disagree": 0, "too_close_to_tell": 1}, "mean_difference": -3.35, "mean_absolute_difference_as_percent_of_the_mean_size": 8.1, "mean_absolute_difference_in_changes_between_members_as_percent_of_their_mean_size": null}, "LC-ωPBE-D3(BJ) against ωB97M-V": {"on_each_member's_sign": {"agree": 2, "disagree": 0}, "on_each_pair's_order": {"agree": 0, "disagree": 0, "too_close_to_tell": 1}, "mean_difference": 1.85, "mean_absolute_difference_as_percent_of_the_mean_size": 4.5, "mean_absolute_difference_in_changes_between_members_as_percent_of_their_mean_size": null}, "CCSD(T) against ωB97M-V": {"on_each_member's_sign": {"agree": 2, "disagree": 0}, "on_each_pair's_order": {"agree": 0, "disagree": 0, "too_close_to_tell": 1}, "mean_difference": 6.55, "mean_absolute_difference_as_percent_of_the_mean_size": 15.9, "mean_absolute_difference_in_changes_between_members_as_percent_of_their_mean_size": null}, "ωB97M-V in C-PCM against ωB97M-V": {"on_each_member's_sign": {"agree": 2, "disagree": 0}, "on_each_pair's_order": {"agree": 0, "disagree": 0, "too_close_to_tell": 1}, "mean_difference": 10.1, "mean_absolute_difference_as_percent_of_the_mean_size": 24.6, "mean_absolute_difference_in_changes_between_members_as_percent_of_their_mean_size": null}}}]}